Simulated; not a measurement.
{"series": "Responses to fields and strains: ZnO with 4 X on cation sites and 2 cation vacancies, in a cell of 48 formula units, stress-free", "what_changes": "the element X", "about": "These values are gathered from the members' own records, and the series may have further members that aren't given here. A pair of members is compared in the methods that have both. The methods disagree on it if two put it in opposite orders, each by more than any stated margin, and it's otherwise too close to tell if one is within that margin. Signs are counted likewise. A percentage is null where the mean size is within the margin. Agreement between methods doesn't show that they're right.", "quantities": [{"quantity": "the wurtzite phase's static permittivity along c", "methods_and_checks": ["DFT, for one domain at 0 K, from structures that the learned potential PET-MAD proposed. Each functional has its own relaxations. Against measurements, the static permittivity of stress-free cells in r²SCAN+rVV10 had errors of +12 to +18% (2 values) in ZnO and its alloys."], "members": [{"member": "Al", "r²SCAN+rVV10": 9.46, "r²SCAN": 9.57, "PBEsol": 10.51, "LDA": 9.87, "HSE06": 9.17}, {"member": "Ga", "note": "Its own record lists a doubt. In PBEsol the wurtzite phase's gap is under 0.6 eV, where a functional's error in the gap can weigh heavily on the responses.", "r²SCAN+rVV10": 9.94, "r²SCAN": 10.05, "PBEsol": 11.14, "LDA": 10.46, "HSE06": 9.56}, {"member": "In", "note": "Its own record lists a doubt. In PBEsol the wurtzite phase's gap is under 0.6 eV, where a functional's error in the gap can weigh heavily on the responses.", "r²SCAN+rVV10": 11.92, "r²SCAN": 12.65, "PBEsol": 14.27, "LDA": 12.97, "HSE06": 11.45}, {"member": "Sc", "r²SCAN+rVV10": 12.41, "r²SCAN": 13.86, "PBEsol": 19.03, "LDA": 13.4, "HSE06": 12.71}, {"member": "Y", "note": "Its own record lists a doubt. In r²SCAN+rVV10 the wurtzite cell would deform if it were wholly free, so its permittivity is only that of a held cell.", "r²SCAN": 12.51, "PBEsol": 13.14, "LDA": 12.04, "HSE06": 12.95}, {"member": "La", "r²SCAN+rVV10": 11.01, "r²SCAN": 11.1, "PBEsol": 11.98, "LDA": 11.31, "HSE06": 10.47}]}, {"quantity": "the wurtzite phase's e33, in C/m²", "methods_and_checks": ["DFT, for one domain at 0 K, from structures that the learned potential PET-MAD proposed. Each functional has its own relaxations. Against measurements, the constants e of stress-free cells in r²SCAN+rVV10 had errors of +9 to +43% (3 values) in ZnO and its alloys."], "members": [{"member": "Al", "r²SCAN+rVV10": 1.33, "r²SCAN": 1.26, "PBEsol": 1.24, "LDA": 1.3, "HSE06": 1.17}, {"member": "Ga", "note": "Its own record lists a doubt. In PBEsol the wurtzite phase's gap is under 0.6 eV, where a functional's error in the gap can weigh heavily on the responses.", "r²SCAN+rVV10": 1.34, "r²SCAN": 1.27, "PBEsol": 1.23, "LDA": 1.3, "HSE06": 1.17}, {"member": "In", "note": "Its own record lists a doubt. In PBEsol the wurtzite phase's gap is under 0.6 eV, where a functional's error in the gap can weigh heavily on the responses.", "r²SCAN+rVV10": 1.91, "r²SCAN": 2.15, "PBEsol": 2.23, "LDA": 2.1, "HSE06": 1.96}, {"member": "Sc", "r²SCAN+rVV10": 1.86, "r²SCAN": 2.07, "PBEsol": 3.15, "LDA": 1.92, "HSE06": 2.52}, {"member": "Y", "note": "No value in r²SCAN+rVV10. It's unstable against some strain, so nothing that rests on its stiffness is given. Its own record lists a doubt. In r²SCAN+rVV10 the wurtzite cell would deform if it were wholly free.", "r²SCAN": 0.95, "PBEsol": 1.03, "LDA": 1.13, "HSE06": 0.06}, {"member": "La", "r²SCAN+rVV10": 1.34, "r²SCAN": 1.24, "PBEsol": 1.2, "LDA": 1.3, "HSE06": 1.1}], "agreement": {"margin": 0.015, "all methods": {"on_each_member's_sign": {"agree": 6, "disagree": 0}, "on_each_pair's_order": {"agree": 11, "disagree": 1, "too_close_to_tell": 3}}, "PBEsol against r²SCAN": {"on_each_member's_sign": {"agree": 6, "disagree": 0}, "on_each_pair's_order": {"agree": 13, "disagree": 1, "too_close_to_tell": 1}, "mean_difference": 0.19, "mean_absolute_difference_as_percent_of_the_mean_size": 15.0, "mean_absolute_difference_in_changes_between_members_as_percent_of_their_mean_size": 71.3}, "LDA against r²SCAN": {"on_each_member's_sign": {"agree": 6, "disagree": 0}, "on_each_pair's_order": {"agree": 12, "disagree": 0, "too_close_to_tell": 3}, "mean_difference": 0.0183, "mean_absolute_difference_as_percent_of_the_mean_size": 5.7, "mean_absolute_difference_in_changes_between_members_as_percent_of_their_mean_size": 23.4}, "HSE06 against r²SCAN": {"on_each_member's_sign": {"agree": 6, "disagree": 0}, "on_each_pair's_order": {"agree": 13, "disagree": 1, "too_close_to_tell": 1}, "mean_difference": -0.16, "mean_absolute_difference_as_percent_of_the_mean_size": 20.8, "mean_absolute_difference_in_changes_between_members_as_percent_of_their_mean_size": 82.8}, "r²SCAN+rVV10 against r²SCAN": {"on_each_member's_sign": {"agree": 5, "disagree": 0}, "on_each_pair's_order": {"agree": 7, "disagree": 0, "too_close_to_tell": 3}, "mean_difference": -0.042, "mean_absolute_difference_as_percent_of_the_mean_size": 8.6, "mean_absolute_difference_in_changes_between_members_as_percent_of_their_mean_size": 36.5}}}, {"quantity": "the wurtzite phase's d33 with its plane clamped, in pm/V", "methods_and_checks": ["DFT, for one domain at 0 K, from structures that the learned potential PET-MAD proposed. Each functional has its own relaxations. Against measurements, the constants d of stress-free cells in r²SCAN+rVV10 had errors of +71 to +122% (2 values) in ZnO and its alloys."], "members": [{"member": "Al", "r²SCAN+rVV10": 6.66, "r²SCAN": 6.32, "PBEsol": 6.39, "LDA": 6.17, "HSE06": 5.92}, {"member": "Ga", "note": "Its own record lists a doubt. In PBEsol the wurtzite phase's gap is under 0.6 eV, where a functional's error in the gap can weigh heavily on the responses.", "r²SCAN+rVV10": 6.83, "r²SCAN": 6.47, "PBEsol": 6.48, "LDA": 6.26, "HSE06": 6.0}, {"member": "In", "note": "Its own record lists a doubt. In PBEsol the wurtzite phase's gap is under 0.6 eV, where a functional's error in the gap can weigh heavily on the responses.", "r²SCAN+rVV10": 11.99, "r²SCAN": 14.74, "PBEsol": 16.26, "LDA": 12.95, "HSE06": 13.51}, {"member": "Sc", "r²SCAN+rVV10": 11.76, "r²SCAN": 13.43, "PBEsol": 26.2, "LDA": 11.21, "HSE06": 22.29}, {"member": "Y", "note": "No value in r²SCAN+rVV10. It's unstable against some strain, so nothing that rests on its stiffness is given. Its own record lists a doubt. In r²SCAN+rVV10 the wurtzite cell would deform if it were wholly free. The wurtzite phase's softest strain has a modulus of 27 GPa in r²SCAN, 28 GPa in PBEsol, 15 GPa in LDA and 34 GPa in HSE06, so the constants d that involve it are uncertain.", "r²SCAN": 5.12, "PBEsol": 5.67, "LDA": 5.8, "HSE06": 0.4}, {"member": "La", "r²SCAN+rVV10": 6.9, "r²SCAN": 6.28, "PBEsol": 6.15, "LDA": 6.16, "HSE06": 5.53}], "agreement": {"margin": 0.05, "all methods": {"on_each_member's_sign": {"agree": 6, "disagree": 0}, "on_each_pair's_order": {"agree": 12, "disagree": 3}}, "PBEsol against r²SCAN": {"on_each_member's_sign": {"agree": 6, "disagree": 0}, "on_each_pair's_order": {"agree": 13, "disagree": 1, "too_close_to_tell": 1}, "mean_difference": 2.47, "mean_absolute_difference_as_percent_of_the_mean_size": 28.7, "mean_absolute_difference_in_changes_between_members_as_percent_of_their_mean_size": 99.7}, "LDA against r²SCAN": {"on_each_member's_sign": {"agree": 6, "disagree": 0}, "on_each_pair's_order": {"agree": 14, "disagree": 0, "too_close_to_tell": 1}, "mean_difference": -0.635, "mean_absolute_difference_as_percent_of_the_mean_size": 9.9, "mean_absolute_difference_in_changes_between_members_as_percent_of_their_mean_size": 28.1}, "HSE06 against r²SCAN": {"on_each_member's_sign": {"agree": 6, "disagree": 0}, "on_each_pair's_order": {"agree": 13, "disagree": 1, "too_close_to_tell": 1}, "mean_difference": 0.215, "mean_absolute_difference_as_percent_of_the_mean_size": 31.4, "mean_absolute_difference_in_changes_between_members_as_percent_of_their_mean_size": 101.4}, "r²SCAN+rVV10 against r²SCAN": {"on_each_member's_sign": {"agree": 5, "disagree": 0}, "on_each_pair's_order": {"agree": 8, "disagree": 1, "too_close_to_tell": 1}, "mean_difference": -0.62, "mean_absolute_difference_as_percent_of_the_mean_size": 12.2, "mean_absolute_difference_in_changes_between_members_as_percent_of_their_mean_size": 36.5}}}, {"quantity": "the wurtzite phase's thickness coupling kt², in %", "methods_and_checks": ["DFT, for one domain at 0 K, from structures that the learned potential PET-MAD proposed. Each functional has its own relaxations. This quantity wasn't checked against measurements in ZnO."], "members": [{"member": "Al", "r²SCAN+rVV10": 9.5, "r²SCAN": 8.6, "PBEsol": 7.8, "LDA": 8.4, "HSE06": 7.9}, {"member": "Ga", "note": "Its own record lists a doubt. In PBEsol the wurtzite phase's gap is under 0.6 eV, where a functional's error in the gap can weigh heavily on the responses.", "r²SCAN+rVV10": 9.4, "r²SCAN": 8.4, "PBEsol": 7.5, "LDA": 8.1, "HSE06": 7.7}, {"member": "In", "note": "Its own record lists a doubt. In PBEsol the wurtzite phase's gap is under 0.6 eV, where a functional's error in the gap can weigh heavily on the responses.", "r²SCAN+rVV10": 17.9, "r²SCAN": 22.1, "PBEsol": 22.3, "LDA": 19.1, "HSE06": 20.7}, {"member": "Sc", "r²SCAN+rVV10": 16.6, "r²SCAN": 18.5, "PBEsol": 32.9, "LDA": 15.3, "HSE06": 33.3}, {"member": "Y", "note": "No value in r²SCAN+rVV10. It's unstable against some strain, so nothing that rests on its stiffness is given. Its own record lists a doubt. In r²SCAN+rVV10 the wurtzite cell would deform if it were wholly free.", "r²SCAN": 4.2, "PBEsol": 4.8, "LDA": 5.8, "HSE06": 0.0}, {"member": "La", "r²SCAN+rVV10": 8.7, "r²SCAN": 7.3, "PBEsol": 6.5, "LDA": 7.4, "HSE06": 6.2}], "agreement": {"margin": 0.15, "all methods": {"on_each_member's_sign": {"agree": 5, "disagree": 0, "too_close_to_tell": 1}, "on_each_pair's_order": {"agree": 13, "disagree": 1, "too_close_to_tell": 1}}, "PBEsol against r²SCAN": {"on_each_member's_sign": {"agree": 6, "disagree": 0}, "on_each_pair's_order": {"agree": 14, "disagree": 1}, "mean_difference": 2.12, "mean_absolute_difference_as_percent_of_the_mean_size": 25.6, "mean_absolute_difference_in_changes_between_members_as_percent_of_their_mean_size": 66.3}, "LDA against r²SCAN": {"on_each_member's_sign": {"agree": 6, "disagree": 0}, "on_each_pair's_order": {"agree": 15, "disagree": 0}, "mean_difference": -0.833, "mean_absolute_difference_as_percent_of_the_mean_size": 12.2, "mean_absolute_difference_in_changes_between_members_as_percent_of_their_mean_size": 27.1}, "HSE06 against r²SCAN": {"on_each_member's_sign": {"agree": 5, "disagree": 0, "too_close_to_tell": 1}, "on_each_pair's_order": {"agree": 14, "disagree": 1}, "mean_difference": 1.12, "mean_absolute_difference_as_percent_of_the_mean_size": 33.1, "mean_absolute_difference_in_changes_between_members_as_percent_of_their_mean_size": 79.1}, "r²SCAN+rVV10 against r²SCAN": {"on_each_member's_sign": {"agree": 5, "disagree": 0}, "on_each_pair's_order": {"agree": 9, "disagree": 0, "too_close_to_tell": 1}, "mean_difference": -0.56, "mean_absolute_difference_as_percent_of_the_mean_size": 14.5, "mean_absolute_difference_in_changes_between_members_as_percent_of_their_mean_size": 35.5}}}, {"quantity": "the wurtzite phase's C33, in GPa", "methods_and_checks": ["DFT, for one domain at 0 K, from structures that the learned potential PET-MAD proposed. Each functional has its own relaxations. Against measurements, the stiffness of stress-free cells in r²SCAN+rVV10 had errors of −19 to +14% (5 values) in ZnO and its alloys."], "members": [{"member": "Al", "r²SCAN+rVV10": 199.0, "r²SCAN": 199.0, "PBEsol": 194.0, "LDA": 211.0, "HSE06": 198.0}, {"member": "Ga", "note": "Its own record lists a doubt. In PBEsol the wurtzite phase's gap is under 0.6 eV, where a functional's error in the gap can weigh heavily on the responses.", "r²SCAN+rVV10": 196.0, "r²SCAN": 196.0, "PBEsol": 191.0, "LDA": 208.0, "HSE06": 195.0}, {"member": "In", "note": "Its own record lists a doubt. In PBEsol the wurtzite phase's gap is under 0.6 eV, where a functional's error in the gap can weigh heavily on the responses.", "r²SCAN+rVV10": 160.0, "r²SCAN": 146.0, "PBEsol": 137.0, "LDA": 162.0, "HSE06": 145.0}, {"member": "Sc", "r²SCAN+rVV10": 158.0, "r²SCAN": 154.0, "PBEsol": 120.0, "LDA": 171.0, "HSE06": 113.0}, {"member": "Y", "note": "No value in r²SCAN+rVV10. It's unstable against some strain, so nothing that rests on its stiffness is given. Its own record lists a doubt. In r²SCAN+rVV10 the wurtzite cell would deform if it were wholly free.", "r²SCAN": 185.0, "PBEsol": 182.0, "LDA": 195.0, "HSE06": 152.0}, {"member": "La", "r²SCAN+rVV10": 195.0, "r²SCAN": 197.0, "PBEsol": 194.0, "LDA": 210.0, "HSE06": 200.0}], "agreement": {"margin": 1.5, "all methods": {"on_each_member's_sign": {"agree": 6, "disagree": 0}, "on_each_pair's_order": {"agree": 12, "disagree": 2, "too_close_to_tell": 1}}, "PBEsol against r²SCAN": {"on_each_member's_sign": {"agree": 6, "disagree": 0}, "on_each_pair's_order": {"agree": 12, "disagree": 1, "too_close_to_tell": 2}, "mean_difference": -9.83, "mean_absolute_difference_as_percent_of_the_mean_size": 5.5, "mean_absolute_difference_in_changes_between_members_as_percent_of_their_mean_size": 42.7}, "LDA against r²SCAN": {"on_each_member's_sign": {"agree": 6, "disagree": 0}, "on_each_pair's_order": {"agree": 13, "disagree": 0, "too_close_to_tell": 2}, "mean_difference": 13.3, "mean_absolute_difference_as_percent_of_the_mean_size": 7.4, "mean_absolute_difference_in_changes_between_members_as_percent_of_their_mean_size": 11.9}, "HSE06 against r²SCAN": {"on_each_member's_sign": {"agree": 6, "disagree": 0}, "on_each_pair's_order": {"agree": 12, "disagree": 2, "too_close_to_tell": 1}, "mean_difference": -12.3, "mean_absolute_difference_as_percent_of_the_mean_size": 7.4, "mean_absolute_difference_in_changes_between_members_as_percent_of_their_mean_size": 78.0}, "r²SCAN+rVV10 against r²SCAN": {"on_each_member's_sign": {"agree": 5, "disagree": 0}, "on_each_pair's_order": {"agree": 8, "disagree": 1, "too_close_to_tell": 1}, "mean_difference": 3.2, "mean_absolute_difference_as_percent_of_the_mean_size": 2.2, "mean_absolute_difference_in_changes_between_members_as_percent_of_their_mean_size": 24.2}}}]}